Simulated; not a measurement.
{"film": "amorphous In–Ga–Zn oxide (In:Ga:Zn = 5:1:3)", "defect": "one added F", "series": "Added F atoms in amorphous In–Ga–Zn oxide (In:Ga:Zn = 5:1:3), from site to site", "method": "Plane-wave PAW DFT in our DFT code, at the one k-point (¼, ¼, ¼) and at the film's own fixed lattice. r²SCAN found the structures, with the middle of a smooth cutoff at 330 eV in the searches and then at 540 eV. HSE06, DD-PBE0 and HISS are single points at those structures, at 510 eV. DD-PBE0 has 1/ε∞ = 0.255 of exact exchange, by the film's calculated ε∞, and HISS is a double range-separated hybrid. An even number of electrons was relaxed without spin, and then tested for a lower magnetic state in r²SCAN, but not in the hybrids. \"HSE06, relaxed\" is no single point, but has each structure converged again in HSE06. At each charge DFT relaxed starting structures about the site. Where a first round of those gave a form of the wanted sort, with an even number of electrons, a learned potential proposed more. The lowest form of that sort was taken, which needn't be the lowest in the cell. Where hops were searched, it then settled, step by step, into any lower minimum that it reaches with its charge kept, either over less than 0.2 eV or, if that minimum is no hop away, by a way no higher than its lowest hop. The film wasn't annealed about it. Only the ion F⁻ was searched, between the film's atoms or in the place of an O that it pushes out. The first starts lay within about 3.5 Å of the chosen O, and were followed wherever they relaxed to. A formation energy has the Fermi level at the same method's conduction edge, counts F from ½F₂ at rest, and has Kumagai and Oba's correction for a charge's images. The edges are from a 2×2×2 mesh through Γ. Electrons that spread over more than a quarter of the atoms are the band's, and give no value. Atoms' charges and spins, lengths and harmonic wavenumbers are r²SCAN's, the last with all but the defect's own atoms held. A free energy adds the ideal gases, those atoms' modes and an O₂'s spin states, less the chosen O's three modes for each O of the film that those atoms include or replace, and no other change in the film's vibrations or edges. To see whether the glass itself had relaxed, each of r²SCAN's forms was undone and relaxed, which can miss a gain. A form one hop away wasn't, and may include one. It's the end of a hop that was recorded, and others may end lower. In, Ga and Zn count as bonded to O, F or N within 2.65, 2.35 and 2.5 Å, and to Cl within 0.35 more. Two anions are bonded within 2.1 Å, or 2.3 with Cl. A metal's count of O leaves out an added O₂. Its bond to O is broken or made if it passes that length by 0.15 Å on both sides. Coordinates are in Å from the middle of the defect's anions, or from the O that has most of a lone hole, as are a form's distances to the chosen site and to other forms. The film's change leaves out any atom that is added or taken out, with its bonds.", "film's_making": "The film is modelled by 6 cubic, periodic and stoichiometric cells of 168 atoms, with no surface and no hydrogen of their own. A learned potential cooled each from a melt, at 10 K/ps from 1,900 to 700 K, at no pressure. 2 more of this film's cells were dropped for beginning to crystallise. r²SCAN relaxed the cells to zero pressure, though a cube keeps a shear stress of about 1 GPa, and aged them: it put a vacancy (neutral, and +2) or a proton at each O, or a hydride beside each metal atom, relaxed, undid that and relaxed again, and kept any form that was over 0.04 eV lower with no O–O or metal–metal bond. A wider search can still find lower ones. A sputtered or ALD film isn't made so, and its structure may differ.", "known_errors": "At 30 sites of ten such defects in three compositions, r²SCAN's search was repeated with up to twice the starts and other random shakes. Of their 55 forms, 51 kept their energy within 0.05 eV. The other four differed by 0.3 to 0.5 eV (20 to 35% of r²SCAN's mean gap), two each way, so a search can miss a lower form. In cells four times as large, relaxed again in r²SCAN at the lower cutoff and with no new search, 55 formation energies moved by 0.13 eV, and 39 levels by 0.12 (root mean squares; both about 9% of that gap). Those of charged added O, of two holes and of two trapped electrons moved by up to 0.5. At the same structures, 16 r²SCAN levels differed in VASP by 0.04 eV, and 47 formation energies by 0.08 (root mean squares; 3 and 6% of that gap).", "lab_check": "No energy or level of this defect in an amorphous film was compared with a measurement, so those and their trends with composition are unchecked. In crystals, the enthalpies of making ZnF₂ and GaF₃ from their metals' oxides and F₂, with O₂ given off, were compared with measured ones, at 298 K and with r²SCAN's harmonic modes. HSE06's were 2.5% off (0.05 eV for each F; a root mean square), within our bar of 0.2 eV, r²SCAN's and DD-PBE0's 3%, and HISS's 6%. HSE06's gap of amorphous InGaZnO₄ is 21% under measured ones, and DD-PBE0's and HISS's are 8 to 9% over.", "cell": {"atoms": "In40 Ga8 Zn24 O96", "side_Å": 12.89, "film's_density_g/cm³": 6.31}, "site": "cell 6, site 122, an O that was chosen at random, apart from its cell's others", "cell's_gap_eV": {"r²SCAN": 1.07, "HSE06": 2.14, "DD-PBE0": 2.88, "HISS": 3.07, "HSE06, relaxed": 2.16}, "calculated_static_permittivity_in_the_correction": 14.3, "charges": [{"charge": "−1", "starting_structures": "45", "it_is": "a fluoride ion", "its_anions": [{"atom": "F", "its_metals_(and_how_many_O_each_has)": "Zn at 2.00 Å (3 O), In at 2.24 Å (5 O), In at 2.57 Å (4 O)", "Bader_charge_e": -0.8}], "from_the_chosen_site_Å": 6.89, "film's_change": {"furthest_move": "O by 1.42 Å", "move_over_0.5_Å": "1 O", "bonds_broken": "1 Zn–O", "bonds_made": "1 In–O and 1 Zn–O"}, "atoms_within_3.5_Å_xyz": "F 0.00 0.00 0.00; Zn -0.11 1.18 1.62; In 1.03 -1.92 0.51; In -1.48 1.67 -1.28; O 1.38 -0.15 -2.29; O -0.98 -2.14 1.28; O -1.79 1.81 0.85; In -2.05 -1.83 -0.49; O -2.40 -0.17 -1.70; O 1.25 2.49 1.16; O 2.64 -0.86 1.26; O -0.17 -2.79 -1.21; O 0.66 0.28 3.12; O 0.17 2.51 -2.12", "its_own_atoms'_wavenumbers_cm⁻¹": [358, 265, 192], "formation_energy_eV": {"r²SCAN": -2.52, "HSE06": -2.44, "DD-PBE0": -2.78, "HISS": -3.15, "HSE06, relaxed": -2.47}, "of_which_the_images'_correction_in_r²SCAN_eV": 0.09, "to_add_for_a_free_energy_eV": {"against": "1 bar of F₂", "100 °C": 0.32, "250 °C": 0.44}}], "note_on_the_runs": "A run of rough relaxations has up to four, with the time of all and the steps of the longest.", "run_times": ["rough r²SCAN relaxations of a search, in our DFT code, 13 runs (168 to 169 atoms): 99 to 846 s each on 4 vCPUs (AMD EPYC, Intel Xeon).", "relaxations with a learned potential, and not DFT (169 atoms): 7 s on one shared H100.", "r²SCAN relaxation and single point, in our DFT code, 2 runs (168 to 169 atoms): 275 to 324 s each on 8 vCPUs (AMD EPYC, AMD EPYC 9755).", "single points in HSE06, DD-PBE0, HISS, with the search for lower states, in our DFT code (169 atoms): 66 s on one H100.", "HSE06 relaxation and single point, in our DFT code (169 atoms): 23 s on one H100.", "r²SCAN force constants by finite differences, in our DFT code, 2 runs (168 to 169 atoms): 279 to 322 s each on 8 vCPUs (AMD EPYC, AMD EPYC 9755).", "the molecule F₂ in each method, with its modes, in our DFT code (2 atoms): 210 s on 8 vCPUs (AMD EPYC 9755).", "rough r²SCAN relaxations of a search, in our DFT code (168 atoms): 57 s on 8 vCPUs (AMD EPYC).", "single points in HSE06, DD-PBE0, HISS, with the search for lower states, in our DFT code (168 atoms): 61 s on one H200.", "HSE06 relaxation and single point, in our DFT code (168 atoms): 23 s on one H200.", "single points in r²SCAN, HSE06, DD-PBE0, HISS, with the search for lower states, in our DFT code (168 atoms): 125 s on one H200.", "single points in HSE06, with the search for lower states, in our DFT code (168 atoms): 42 s on one H200."]}